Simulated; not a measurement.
{"formula": "Sc4SeS5", "space_group": "C2/m", "property": "point defect", "of": {"defect": "S vacancy", "site": ["S", "4i", 0.3379, 0, 0.674]}, "method": {"name": "r²SCAN supercell at one k-point, searched from several starting structures in PBEsol, corrected for its size, and set against HSE06's band edges", "program": "VASP 6.6.1, with our DFT code for the band edges and the permittivity, and pydefect 0.10.1 for the correction", "known_error": "Seven anion vacancies' levels were 0.6 eV from measured ones on average; formation energies were 0.5 eV off for Schottky and Frenkel pairs, nearly all in halides, and a like calculation of neutral oxygen vacancies was 0.8 eV off."}, "caution": "Some of these results are doubtful; see the notes after them.", "structure": {"cell": {"a": 16.132, "b": 3.732, "c": 7.65, "beta": 105.49}, "sites": [["Sc", "4i", 0.1809, 0, 0.1175], ["Sc", "4i", 0.495, 0, 0.7297], ["Se", "2a", 0, 0, 0], ["S", "2c", 0, 0, 0.5], ["S", "4i", 0.3386, 0, 0.1343], ["S", "4i", 0.3379, 0, 0.674]], "relaxed_in": "r²SCAN", "starting_structure": "a calculated one from the Alexandria database"}, "values": {"host_band_gap_eV": 0.99, "stable_charges": [2, 1, 0], "further_charges_may_be_stable": true, "transition_levels": [{"charges": "+2/+1", "above_valence_band_eV": 0.92, "below_conduction_band_eV": 0.07, "kind": "shallow donor"}, {"charges": "+1/0", "above_valence_band_eV": 0.97, "below_conduction_band_eV": 0.02, "kind": "shallow donor"}], "formation_energy_with_fermi_level_at_valence_band_top_eV": {"+2": -1.9, "+1": -0.98, "0": -0.01}, "formation_energy_with_fermi_level_in_mid_gap_eV": -0.91, "growth_for_these_energies": {"favours_the_defect": "most", "chemical_potentials_from_elements_at_0_K_eV": {"S": -1.92}, "in_equilibrium_with": ["the phases into which the crystal would decompose, in its place", "solid Sc₂S₃ from the Materials Project", "solid Sc₃S₄ (structure by analogy)"]}, "opposite_growth": {"chemical_potentials_from_elements_at_0_K_eV": {"S": -0.38}, "in_equilibrium_with": ["the phases into which the crystal would decompose, in its place", "elemental Se", "solid Sc₂S₃ from the Materials Project", "solid Sc₂Se₃ from the Materials Project"], "adds_to_formation_energy_eV": 1.54}}, "ground_state": {"method": "r²SCAN", "program": "our DFT code", "energy_above_hull_meV_per_atom": 95, "magnetic_order": "none"}, "notes_on_the_results": {"notes": ["Charges from +2 to 0 were calculated, in a supercell of 50 atoms whose images lie 9.8 Å apart. There, at one mean-value k-point, away from Γ, VASP relaxed seven defect structures with PBEsol, and then, with r²SCAN, the best at each charge that the defect held. A relaxation stops, often at its first step in the second functional, once it is predicted to gain under 4 meV more in the first or 8 meV in the second, and that gain is counted. One that runs out of steps may have up to 50 meV left. The size correction (after Kumagai and Oba) uses a static permittivity of 14 to 21 by axis, from our DFT code's perturbation theory with r²SCAN. That functional gives this crystal a direct gap of only 0.44 eV, so the permittivity is a rough one, from a coarse k-mesh that avoids the points of high symmetry. Of three sites it is on the one that is lowest at a charge of +2, by 0.49 and 2.21 eV in PBEsol. Its other charges were started only there, and on another site its levels may differ.", "Aligned by the mean electrostatic potential, HSE06's valence-band top lies 0.28 eV below r²SCAN's, and its conduction-band bottom 0.27 eV above r²SCAN's, whose gap is 0.45 eV with the supercell's settings. Unless it is said below, a deep level stays put while those edges move, so its depth changes by that edge's shift.", "The level (+2/+1) is shallow: no deeper state of its electron was found by a search that began in PBEsol, and a hydrogen-like model with a calculated band mass of 0.44 free-electron masses binds it by roughly 0.071 eV. The level (+1/0) is shallow: no deeper state of its electron was found by a search that began in PBEsol, and a hydrogen-like model with a calculated band mass of 0.44 free-electron masses binds it by roughly 0.018 eV.", "At a charge of +2, its 3 nearest Sc (at first 2.46 to 2.53 Å away) move about 0.35 Å outwards.", "These energies put the crystal 95 meV per atom above its competing phases of other formulas, so it is taken as level with them, which narrows the chemical potentials' range or fixes them.", "No run was made at a negative charge, since the search stops where PBEsol shows no level of the defect's own for more electrons, so such a state isn't ruled out.", "With the Fermi level less than 0.98 eV above the valence-band top its energy is below zero, so it would form until it had pushed the Fermi level back. No growth is in equilibrium with so unstable a crystal. Its own atoms' chemical potentials are on average 0.10 eV higher than those that are used, and one element's may be many times that, which would shift the formation energies, but not the levels. When neutral it costs about nothing, so it mixes freely with the host.", "The remaining notes are on the crystal's structure and ground state.", "In r²SCAN, a gap as narrow as this crystal's is often half the real one, or less."]}, "run_times": {"this_property": ["Our DFT code, r²SCAN single point (10 atoms, 36 k-points): 7 s on 4 vCPUs (AMD EPYC).", "Our DFT code, HSE06 single point with band energies (10 atoms, 80 k-points, bands at 2 k-points): 2.3 min on 16 vCPUs (AMD EPYC).", "Our DFT code, r²SCAN single point with band energies (10 atoms, 96 k-points, bands at 4 k-points): 12 s on 4 vCPUs (AMD EPYC).", "Our DFT code, r²SCAN DFPT permittivity and Born charges with their ground state (10 atoms, 36 k-points): 82 s on 16 vCPUs (AMD EPYC).", "Our DFT code, r²SCAN DFPT Γ-point phonons with their ground state (10 atoms, 36 k-points): 5.0 min on 16 vCPUs (AMD EPYC).", "pydefect, finite-size charge corrections, 7 runs: 2 s each on 4 vCPUs (Intel Xeon), summing to 14 s.", "Its runs, timed or not, include those on the perfect crystal, and any on an element, but not those behind its hull of competing phases."]}}